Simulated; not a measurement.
{"material": "amorphous Si₅₀Ba₂₅P₂₅ oxide", "nominal_atomic_percent": {"Ba": 8.7, "O": 65.22, "P": 8.7, "Si": 17.39}, "how_its_cells_were_made": "The learned potential PET-MAD-S 1.6 cooled 6 melts of about 100 atoms (starting temperature 4000 to 4400 K) at 88 to 96 K/ps, with its pressure corrected to DFT's, to 45% of their starting temperature, and then to 300 K in a few ps. VASP, in r²SCAN+rVV10 without spin, then relaxed each glass's atoms and volume at 0 K. Springs kept the hot anions from pairing. So fast a quench leaves more disorder than a real glass has, and the composition may really crystallise or unmix.", "cells": 6, "density": {"method": "The volume that VASP's r²SCAN+rVV10 gave after the learned potential's quench.", "known_error": "It was 4% from the measured density (root mean square) in 45 oxide glasses and dense films.", "g_per_cm3": 3.3}, "thermal_conductivity": {"method": "Calculated by the harmonic theory of Allen and Feldman, in r²SCAN+rVV10 without spin, by our plane-wave PAW DFT code. That relaxed each cell's atoms again at its volume, to 0.003 eV/Å, and found its force constants by perturbation theory, at 500 eV and Γ. They were interpolated to 4×4×4 wavevectors, with the long-ranged forces of the Born charges. A mode's diffusivity sums its couplings to the others by the heat flux, and we gave that sum's delta function a Gaussian's standard deviation of 1.3 to 1.4 meV, which is four spacings of the lower half of the modes. The modes have Bose–Einstein statistics, and the structure is frozen at every temperature. Anharmonicity, the long free paths of sound waves, any electrons' heat and a film's interfaces are left out.", "known_error": "It usually reads low, and it failed its check on films. For about 55 bulk oxide glasses at room temperature, it gave a median 0.8 of the measured value, and 0.65 to 1.1 for eight in ten. About a quarter of those were measured as diffusivities, which we multiplied by our own heat capacities. For 19 oxide and nitride films the median was 0.8 too, but that range was 0.5 to 1.6, and it predicted the changes between one laboratory's films no better than assuming none. In–Zn and In–Ga–Zn oxides read 0.45 to 0.75, and no oxide of Hf or Zr could be checked. Other temperatures are nearly unchecked, and the cold values can be much lower still, as Si₃N₄'s was at 100 K.", "numerical_tests": "In tests on three to fourteen oxide cells each, other k-points, a higher cutoff or HSE06 moved the value at 300 K by under 2%. Twice the atoms moved Al₂O₃'s by 2%, and SiO₂'s by −1 ± 8%. VASP's force constants, with our own sum, agreed within 3% in two cells.", "cautions": ["Some of these results are doubtful; see the notes after them."], "at_300_k_w_per_m_k": 0.503, "its_standard_error_over_the_cells": 0.01, "by_cell_at_300_k_w_per_m_k": {"1": 0.497, "2": 0.477, "3": 0.49, "4": 0.47, "5": 0.57, "6": 0.513}, "thermal_diffusivity_at_300_k_mm2_per_s": 0.286, "by_temperature_w_per_m_k": {"100 K": 0.295, "150 K": 0.373, "200 K": 0.429, "250 K": 0.47, "300 K": 0.503, "400 K": 0.55, "500 K": 0.581, "600 K": 0.602}, "notes_on_the_results": {"cautions": ["In cells 1, 3 and 5, some interpolated modes away from Γ are imaginary, and are left out."]}}, "minimum_thermal_conductivity": {"method": "Cahill and Pohl's formula, for comparison, with the speeds of sound from Voigt's averages of VASP's r²SCAN+rVV10 elastic constants. For those a learned potential proposed how the ions follow a strain.", "known_error": "For about 75 oxides and nitrides, the value at 300 K was a median 1.0 times the measured one, and 0.7 to 1.6 for eight in ten. Such cells' Young's moduli average about a fifth under the measured ones, so the speeds are probably a tenth low.", "longitudinal_and_transverse_speeds_km_per_s": [4.23, 2.35], "at_300_k_w_per_m_k": 0.76, "at_high_temperature_w_per_m_k": 0.81}, "thermodynamics": {"method": "Our harmonic sums over the same r²SCAN+rVV10 modes of our DFT code, at constant volume.", "known_error": "They weren't checked against measurements. They leave out anharmonicity, expansion, the glass transition and the configurational entropy.", "heat_capacity_j_per_g_k": {"100 K": 0.234, "150 K": 0.332, "200 K": 0.411, "250 K": 0.476, "300 K": 0.531, "400 K": 0.614, "500 K": 0.671, "600 K": 0.71}, "vibrational_entropy_at_300_k_j_per_k_and_mole_of_atoms": 18.1, "zero_point_energy_mev_per_atom": 93.8}, "vibrations": {"method": "Our sums over the same harmonic r²SCAN+rVV10 modes and Allen–Feldman diffusivities of our DFT code, with the cells pooled. A participation ratio is 1 where all atoms share a mode's energy equally.", "known_error": "They weren't checked against measurements. In four cells of various glasses, VASP's wavenumbers agreed within about 5 cm⁻¹ (root mean square). So small a cell describes the lowest band poorly, and overstates a localised mode's participation ratio.", "columns": ["per cent of the modes", "their mean diffusivity in mm²/s", "per cent of the conductivity at 300 K", "their mean participation ratio at Γ", "per cent of the infrared intensity at Γ, by the Born charges of every cell"], "by_wavenumber_per_cm": {"0 to 100": [12.0, 0.519, 33.7, 0.21, 0.9], "100 to 200": [14.7, 0.32, 24.6, 0.39, 3.0], "200 to 300": [10.6, 0.245, 12.6, 0.37, 1.8], "300 to 400": [10.7, 0.235, 10.9, 0.38, 3.3], "400 to 500": [10.7, 0.204, 8.3, 0.39, 9.3], "500 to 600": [7.4, 0.135, 3.2, 0.28, 4.6], "600 to 700": [4.2, 0.163, 1.7, 0.27, 3.1], "700 to 800": [5.6, 0.156, 1.8, 0.24, 5.6], "800 to 900": [2.8, 0.075, 0.4, 0.13, 4.0], "900 to 1000": [4.5, 0.094, 0.5, 0.1, 18.0], "1000 to 1100": [8.2, 0.165, 1.2, 0.19, 27.2], "1100 to 1200": [6.1, 0.197, 0.8, 0.17, 12.3], "1200 to 1300": [2.3, 0.13, 0.2, 0.06, 6.3], "1300 to 1400": [0.2, 0.063, 0.0, 0.03, 0.6]}}, "dielectric_response": {"method": "Perturbation theory in r²SCAN+rVV10 by our DFT code, on a shifted 2×2×2 mesh, with the ions' part from the harmonic modes at Γ. One soft mode can dominate that part in a cell, so these are medians over every cell.", "known_error": "These weren't themselves checked against measurements. In 356 oxide cells both constants were a median 2% above those of a method in VASP, whose static constant erred by about 25% against measured oxides. That one was 1.6 to 1.8 times too high for five of nine films with much La or Zr, and only 0.4 to 0.6 of the four highest measured constants, those of Nb₂O₅, SrTa₂O₆, LaLuO₃ and a bismuth borate.", "electronic_dielectric_constant": 2.48, "static_dielectric_constant": 7.3, "mean_born_charges_e": {"Ba": 2.64, "O": -1.66, "P": 3.37, "Si": 3.2}}, "run_times": ["r²SCAN+rVV10 relaxation, perturbation theory with a field and Allen–Feldman sums in our DFT code, 6 runs (97 to 102 atoms): 452 to 555 s each on 16 vCPUs (AMD EPYC)."]}